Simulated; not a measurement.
{"formula": "Ba6Au2TlI3", "space_group": "C2/m", "property": "plasma frequency and Fermi velocity", "method": {"name": "r²SCAN+rVV10", "program": "The DFT code and BoltzTraP2 26.3.1", "known_error": "In our tests on 28 metals, its plasma frequencies missed the measured ones by 13% in the median and were mostly too high, most of all in the magnets Fe and FeSn, at 1.7 and 2.6 times the measured."}, "notes": ["BoltzTraP2 interpolated the bands from 352 irreducible k-points. The sums over the Fermi surface are at 300 K, without spin–orbit coupling. The plasma frequency is Drude's, unscreened. All electrons are taken to have one mean free path λ, which isn't calculated. Correlations that make electrons heavier are left out."], "structure": {"cell": {"a": 22.261, "b": 4.67, "c": 10.419, "beta": 111.36}, "sites": [["Ba", "4i", 0.1635, 0, 0.1021], ["Ba", "4i", 0.1782, 0, 0.5554], ["Ba", "4i", 0.4922, 0, 0.7535], ["Au", "4i", 0.334, 0, 0.6724], ["Tl", "2a", 0, 0, 0], ["I", "2c", 0, 0, 0.5], ["I", "4i", 0.3347, 0, 0.1722]], "relaxed_in": "r²SCAN+rVV10", "starting_structure": "a calculated one from the Alexandria database"}, "values": {"plasma_frequency_eV": 1.42, "rms_fermi_velocity_1e5_m_per_s": 2.79, "resistivity_times_mean_free_path_1e-16_ohm_m2": 73.6, "lowest_plasma_frequency_eV": 0.65, "highest_plasma_frequency_eV": 1.73, "resistivity_times_mean_free_path_along_best_axis_1e-16_ohm_m2": 48.9, "resistivity_times_mean_free_path_along_worst_axis_1e-16_ohm_m2": 313}, "ground_state": {"method": "r²SCAN+rVV10", "program": "dft", "energy_above_hull_meV_per_atom": 30, "magnetic_order": "none"}, "notes_on_the_results": {"notes": ["The plasma frequency is 1.73 eV along b, 1.63 at 30° from [101] and 0.65 at 12° from [10−1], with a root mean square of 1.42. On their own k-mesh, these sums have 0.42 states per eV and atom at the Fermi level.", "The resistivity times λ is 48.9 × 10⁻¹⁶ Ω m² along b, 58.4 at 27° from [101] and 313 at 15° from [10−1], with a harmonic mean of 73.6."]}, "run_times": {"this_property": ["r²SCAN+rVV10 single point with band energies, 5 runs (12 atoms, 96 k-points): from 14 s (bands at 50 k-points) to 91 s (bands at 320 k-points) on 16 vCPUs, summing to 5.1 min.", "BoltzTraP2, band interpolation and Boltzmann transport, 3 runs (12 atoms): from 3 s (6 bands, 50 irreducible k-points) to 3 s (7 bands, 352 irreducible k-points) on 4 vCPUs (AMD EPYC), summing to 9 s.", "Together these used 82 vCPU-minutes."]}}